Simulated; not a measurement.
{"formula": "Zr2OsPtSb2", "space_group": "I-42d", "property": "relaxed structure and formation energy", "method": {"name": "r²SCAN", "program": "our DFT code", "known_error": "On compounds other than oxides and halides in our tests, it missed measured formation enthalpies by 0.06 eV per atom and volumes by 1.6% on average. Its competing phases and elements may have used any of our builds. Put on one zero, their energies agreed within 0.13 meV per atom in nine of ten, but about one magnetic run in fifty ended in another state."}, "notes": ["A learned potential took the relaxation's first steps, and DFT finished it. No distortion of lower symmetry was looked for, except any that an order of spins or orbitals brings, so the crystal may be unstable against one.", "The values with spin–orbit coupling rest on a further run, with no atom moved. All the others leave it out. In our tests on six compounds, our DFT code and VASP differed by 0.01 eV per atom on average in the coupling's effect on the formation energy.", "The hull is built from a list of measured and predicted phases of these elements, in the same method. Most of those were relaxed by a learned potential and then loosely by DFT, which in a few left the potential's cell as it was.", "In our tests the cohesive energies of 22 transition metals missed by 0.4 eV per atom on average, and a compound carries its elements' errors in proportion.", "The gap in r²SCAN is typically 20 to 30% too narrow, by our tests."], "values": {"formation_energy_eV_per_atom": -0.934, "energy_above_hull_meV_per_atom": 0, "cohesive_energy_eV_per_atom": 5.98, "band_gap_eV": 1.44, "gap_is_direct": false, "least_direct_gap_eV": 1.65, "density_g_per_cm3": 10.48, "volume_Å3_per_atom": 21.42, "magnetic_order": "none", "formation_energy_with_spin_orbit_eV_per_atom": -0.921, "band_gap_with_spin_orbit_eV": 1.38, "least_direct_gap_with_spin_orbit_eV": 1.47, "dimensions_of_bonding": 3, "is_polar": false, "nearest_neighbours_Å": {"Os–Sb": 2.72, "Zr–Os": 2.75, "Zr–Pt": 2.76}, "neighbours": {"Zr": "2 Os at 2.75 Å, 2 Pt at 2.76 Å and 6 Sb (1 at 3.11, 4 at 3.18 and 1 at 3.25 Å)", "Os": "4 Sb at 2.72 Å and 4 Zr at 2.75 Å", "Pt": "4 Zr at 2.76 Å and 4 Sb at 2.79 Å", "Sb": "2 Os at 2.72 Å, 2 Pt at 2.79 Å and 6 Zr (1 at 3.11, 4 at 3.18 and 1 at 3.25 Å)"}, "lowest_mixture_of_other_formulas": [{"formula": "Zr3Pt4Sb4", "space_group": "I-42m", "share_of_atoms": 0.458, "formation_energy_eV_per_atom": -1.019, "structure_is_from": "OQMD"}, {"formula": "ZrSb", "space_group": "Cmcm", "share_of_atoms": 0.333, "formation_energy_eV_per_atom": -0.814, "structure_is_from": "the Materials Project"}, {"formula": "ZrOs2", "space_group": "P6_3/mmc", "share_of_atoms": 0.125, "formation_energy_eV_per_atom": -0.427, "structure_is_from": "the Materials Project"}, {"formula": "Os", "share_of_atoms": 0.083}], "energy_above_that_mixture_meV_per_atom": -142}, "structure": {"cell": {"a": 6.363, "c": 12.701}, "sites": [["Zr", "8d", 0.249, 0.25, 0.125], ["Os", "4a", 0, 0, 0], ["Pt", "4b", 0, 0, 0.5], ["Sb", "8d", 0.7603, 0.25, 0.125]], "relaxed_in": "r²SCAN", "before_relaxation": {"source": "a calculated one from the Open Quantum Materials Database", "space_group": "I-42d", "cell": {"a": 6.385, "c": 12.739}, "sites": [["Zr", "8d", 0.2489, 0.25, 0.125], ["Os", "4a", 0, 0, 0], ["Pt", "4b", 0, 0, 0.5], ["Sb", "8d", 0.7598, 0.25, 0.125]]}}, "notes_on_the_results": {"notes": ["The formation energy is relative to ω-Zr (lower in r²SCAN than its usual form), hcp Os, fcc Pt and rhombohedral Sb.", "Another structure of this formula, one from our own calculations in space group P-4m2, lies 3 meV per atom above the crystal, which counts as a tie, and has nearly the same volume.", "No moments survive from a start with parallel spins.", "The band gap is indirect, from the zone-boundary point k = (0.5, 0.5, 0) to a point near k = (0, 0, 0.67). The least direct gap lies at Γ. Here k is in the reciprocal axes of the conventional cell."]}, "run_times": {"relaxation_and_ground_state": ["The learned potential PET-MAD, first guess at the structure, which DFT may not use (12 atoms): 14 s on 4 vCPUs (AMD EPYC).", "Our DFT code, r²SCAN single point, 3 runs (12 atoms): from 9 s (147 k-points) to 16 s (32 k-points, spin-polarised) on 4 vCPUs, summing to 39 s.", "Our DFT code, r²SCAN relaxation (12 atoms, 32 k-points, 5 steps): 9 s on 4 vCPUs (AMD EPYC).", "Our DFT code, r²SCAN single point with band energies, 2 runs (12 atoms, 32 k-points): 46 s (bands at 32 k-points) and 47 s (bands at 41 k-points) on 4 vCPUs (Intel Xeon).", "Our DFT code, r²SCAN+SOC single point with band energies (12 atoms, 3×3×3 k-mesh, bands at 9 k-points): 25 s on 16 vCPUs (Intel Xeon).", "Together these used 17 vCPU-minutes."]}}